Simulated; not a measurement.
{"formula": "Y2Mg3In", "space_group": "Fmmm", "property": "electric field gradients and quadrupole couplings", "method": {"name": "r²SCAN", "program": "dft", "known_error": "In our tests on 74 crystals, none a known magnet or with a U, 83 quadrupole couplings lay typically 10% from the measured ones, but small ones can be far off, and in four salts with nearly degenerate d orbitals Fe's Mössbauer splittings were mostly 1.6 to 3 times too large."}, "notes": ["The gradients are for atoms at rest. Vzz is the tensor's principal value of largest size. A coupling is the size of eQVzz/h, for the isotope's tabulated quadrupole moment Q (Stone, IAEA, INDC(NDS)-0833, 2021). A site's number counts its element's sites in the structure's order.", "Spin–orbit coupling is left out, which can move the gradients at and beside In. In our tests it moved some heavy elements' by next to nothing, and Bi's in Bi₂Se₃ by over half.", "The gradients are those of the magnetic state, whose order, uneven filling of the orbitals or slight distortion can give a site a gradient or an asymmetry that the structure's symmetry forbids. Where it makes a site's atoms differ, the largest is given. An NQR line leaves out the hyperfine field of that order, which would split it."], "caution": "Some of these results are doubtful; see the notes after them.", "values": {"sites": {"Y1": {"Vzz_1e21_V_per_m2": -5.4, "asymmetry": 0.08}, "Y2": {"Vzz_1e21_V_per_m2": -5.9, "asymmetry": 0.01}, "Mg1": {"Vzz_1e21_V_per_m2": 1.62, "asymmetry": 0.25, "isotope": "25Mg", "quadrupole_coupling_size_MHz": 7.78, "highest_NQR_line_MHz": 2.31}, "Mg2": {"Vzz_1e21_V_per_m2": 1.51, "asymmetry": 0.35, "isotope": "25Mg", "quadrupole_coupling_size_MHz": 7.28, "highest_NQR_line_MHz": 2.13}, "In": {"Vzz_1e21_V_per_m2": 8.8, "asymmetry": 0.3, "Vzz_axis": "along a", "isotope": "115In", "quadrupole_coupling_size_MHz": 164, "highest_NQR_line_MHz": 27.2}}}, "structure": {"cell": {"a": 7.023, "b": 10.118, "c": 17.474}, "sites": [["Y", "8f", 0.25, 0.25, 0.25], ["Y", "8g", 0.2491, 0, 0], ["Mg", "8i", 0, 0, 0.3325], ["Mg", "16m", 0, 0.2479, 0.0832], ["In", "8i", 0, 0, 0.1658]], "relaxed_in": "r²SCAN", "starting_structure": "a calculated one from the Alexandria database"}, "ground_state": {"method": "r²SCAN", "program": "dft", "energy_above_hull_meV_per_atom": 52, "magnetic_order": "ferromagnetic"}, "notes_on_the_results": {"notes": ["By Löwdin's projections, In's p orbital along the axis of Vzz holds 1.06 electrons, and the two across it 1.11 each on average. These counts move charge from anions to cations, so they compare only between sites with like neighbours, and to about 0.03 electron. In our tests an imbalance of under 0.2 electron followed the gradient poorly.", "At Y1, Y2, Mg1 and Mg2, a coarser mesh of k-points may change the gradient by up to a quarter, or by 0.04 × 10²¹ V/m² where it is small.", "The remaining notes are on the crystal's structure and ground state.", "DFT often gives a metal weak moments that the real one lacks, so this one's may not be real."]}, "run_times": {"this_property": ["r²SCAN single point with electric field gradients, 2 runs (12 atoms, spin-polarised): 40 s (300 k-points) and 78 s (720 k-points) on 16 vCPUs (AMD EPYC).", "r²SCAN single point (12 atoms, 300 k-points, spin-polarised): 53 s on 16 vCPUs (AMD EPYC).", "Together these used 46 vCPU-minutes."]}}